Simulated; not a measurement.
{"formula": "KNdPdO3", "space_group": "C2/m", "property": "relaxed structure and formation energy", "method": {"name": "r²SCAN", "program": "our DFT code", "known_error": "On compounds of trivalent lanthanides with 4f in the core in our tests, it missed measured volumes by 1.5% and five formation enthalpies by 0.1 eV per atom on average. Its competing phases and elements may have used any of our builds. Put on one zero, their energies agreed within 0.13 meV per atom in nine of ten, but about one magnetic run in fifty ended in another state."}, "notes": ["A learned potential took the relaxation's first steps, and DFT finished it. No distortion of lower symmetry was looked for, except any that an order of spins or orbitals brings, so the crystal may be unstable against one.", "The hull is built from a list of measured and predicted phases of these elements, in the same method. Most of those were relaxed by a learned potential and then loosely by DFT, which in a few left the potential's cell as it was.", "A label such as O1 counts that element's sites, in the structure's order.", "Our list of phases has no other structure of this formula, so none was compared.", "Nd is calculated as trivalent, with its 4f electrons held in the core, so their moment and levels are left out. Its PAW file is pslibrary's, regenerated with an added f projector that was set by agreement with VASP.", "Holding 4f in the core leaves false steps in formation energy from one lanthanide to the next. In our tests against measurement, and relative to La₂O₃, the sesquioxides in plain r²SCAN are bound too weakly by 0.4 eV for each Pr, 0.25 for Nd and 0.1 for Sm, and too strongly by up to 0.1 for Tb to Er and 0.2 for Tm. Gd's and Lu's, with 4f in the valence, are 0.15 and 0.2 too weak on that scale. The steps are smaller in alloys. The energy above the hull mostly cancels these steps. A frozen 4f shell overstates the lanthanides' contraction. In our r²SCAN tests against measured cells, insulators' volumes were typically 2% too large with Pr or Nd and 1 to 2% too small with Dy to Tm, against 0.5% too large with Y, La or Lu."], "caution": "Some of these results are doubtful; see the notes after them.", "values": {"formation_energy_eV_per_atom": -2.148, "energy_above_hull_meV_per_atom": 0, "band_gap_eV": 0.88, "gap_is_direct": false, "least_direct_gap_eV": 1.2, "density_g_per_cm3": 5.99, "volume_Å3_per_atom": 15.61, "magnetic_order_without_4f_moments": "none", "dimensions_of_bonding": 3, "is_polar": false, "nearest_neighbours_Å": {"Pd–O": 1.99, "Nd–O": 2.35, "K–O": 2.66}, "neighbours": {"K": "7 O at 2.66 to 2.93 Å", "Nd": "7 O at 2.35 to 2.58 Å", "Pd": "4 O (2 at 1.99, 1 at 2.03 and 1 at 2.07 Å) [PdO₄ square]", "O1": "2 Pd at 1.99 Å (166° apart), 2 Nd at 2.39 and 2.43 Å and 2 K at 2.85 and 2.93 Å", "O2": "1 Pd at 2.07 Å, 3 Nd (1 at 2.35 and 2 at 2.58 Å) and 2 K at 2.93 Å", "O3": "1 Pd at 2.03 Å, 2 Nd at 2.47 Å and 3 K (1 at 2.66 and 2 at 2.91 Å)"}, "shortest_distances_of_other_pairs_Å": {"Nd–Pd": 3.23, "K–Pd": 3.32, "Pd–Pd": 3.41, "K–Nd": 3.62, "K–K": 3.66, "Nd–Nd": 3.74}, "lowest_mixture_of_other_formulas": [{"formula": "Nd2Pd2O5", "space_group": "P4_2/m", "share_of_atoms": 0.409, "formation_energy_eV_per_atom": -2.35, "structure_is_from": "the Materials Project"}, {"formula": "KNdO2", "space_group": "R-3m", "share_of_atoms": 0.303, "formation_energy_eV_per_atom": -2.833, "structure_is_from": "the Materials Project"}, {"formula": "K3Pd2O4", "space_group": "Cmcm", "share_of_atoms": 0.273, "formation_energy_eV_per_atom": -1.158, "structure_is_from": "the Materials Project"}, {"formula": "Pd", "share_of_atoms": 0.015}], "energy_above_that_mixture_meV_per_atom": -12}, "measured": ["Measured at 294 K: a = 13.205 Å, b = 3.944 Å, c = 7.371 Å and β = 104.97° (Inorganic Chemistry, 2007; COD 4307585). The relaxed volume is 1.0% larger. In the measured cell, the relaxed fractional coordinates put every atom within 0.04 Å of its measured place.", "Measured: volume 15.45 Å³/atom (294 K, diffraction)."], "structure": {"cell": {"a": 13.262, "b": 3.95, "c": 7.407, "beta": 105.07}, "sites": [["K", "4i", 0.1428, 0, 0.0648], ["Nd", "4i", 0.1495, 0, 0.5794], ["Pd", "4i", 0.4937, 0, 0.7268], ["O", "4i", 0.0063, 0, 0.3051], ["O", "4i", 0.3322, 0, 0.6346], ["O", "4i", 0.348, 0, 0.2188]], "relaxed_in": "r²SCAN", "before_relaxation": {"source": "a measured one from the Crystallography Open Database", "space_group": "C2/m", "cell": {"a": 13.205, "b": 3.944, "c": 7.371, "beta": 104.97}, "sites": [["K", "4i", 0.1429, 0, 0.064], ["Nd", "4i", 0.1503, 0, 0.5795], ["Pd", "4i", 0.4934, 0, 0.7222], ["O", "4i", 0.0063, 0, 0.3019], ["O", "4i", 0.3318, 0, 0.6326], ["O", "4i", 0.3484, 0, 0.2212]]}}, "notes_on_the_results": {"notes": ["Through its 7 O, Nd shares edges with 5 Nd and 4 Pd, and a corner with 1 Pd. Through its 4 O, Pd shares edges with 4 Nd, and corners with 1 Nd and 2 Pd (Pd–O–Pd 166°). That count leaves out K.", "The formation energy is relative to bcc K, double hcp Nd, fcc Pd (ferromagnetic in r²SCAN, unlike the real metal; the moments lower that metal by about 10 meV per Pd atom) and O₂ molecules.", "The relaxed crystal is itself among the listed phases, one from the Materials Project, and the Materials Project or the COD lists a sample in its space group.", "No moments survive from a start with parallel spins.", "The band gap is indirect, from the zone-boundary point k = (0.5, 0.5, 0) to the zone-boundary point k = (1, 0, 0). The least direct gap lies at the zone-boundary point k = (1, 0, 0). Here k is in the reciprocal axes of the conventional cell.", "In our tests on compounds of Rh, Ir, Pd, Pt or Au with oxygen or a halogen, so narrow a gap in r²SCAN was typically 45 to 65% narrower than HSE06's, which may itself be too wide."]}, "run_times": {"relaxation_and_ground_state": ["Our DFT code, r²SCAN single point, 2 runs (12 atoms): 15 s (60 k-points, spin-polarised) and 17 s (225 k-points) on 4 vCPUs (AMD EPYC).", "Our DFT code, r²SCAN single point (12 atoms, 288 k-points): 11 s on 16 vCPUs (AMD EPYC).", "Our DFT code, r²SCAN relaxation (12 atoms, 120 k-points, 7 steps): 11 s on 16 vCPUs (AMD EPYC).", "Our DFT code, r²SCAN single point with band energies (12 atoms, 128 k-points, bands at 182 k-points): 14 s on 16 vCPUs (AMD EPYC).", "Our DFT code, r²SCAN single point with band energies (12 atoms, 128 k-points, bands at 21 k-points): 17 s on 4 vCPUs (AMD EPYC).", "Together these used 13 vCPU-minutes."]}}